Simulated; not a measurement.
{"formula": "Pd2TeO6", "space_group": "P4_2/mnm", "property": "relaxed structure and formation energy", "method": {"name": "r²SCAN", "program": "dft", "known_error": "On oxides and halides in our tests, it missed measured formation enthalpies by 0.07 eV per atom and volumes by 1% on average. Its competing phases and elements may have used any of our builds. Put on one zero, their energies agreed within 0.13 meV per atom in nine of ten, but about one magnetic run in fifty ended in another state."}, "notes": ["A learned potential took the relaxation's first steps, and DFT finished it. No distortion of lower symmetry was looked for, except any that an order of spins or orbitals brings, so the crystal may be unstable against one.", "The values with spin–orbit coupling rest on a further run, with no atom moved. All the others leave it out.", "The hull is built from a list of measured and predicted phases of these elements, in the same method. Most of those were relaxed by a learned potential and then loosely by DFT, which in a few left the potential's cell as it was.", "In our tests the cohesive energies of 22 transition metals missed by 0.4 eV per atom on average, and a compound carries its elements' errors in proportion.", "The states at the Fermi level are averaged over about 0.1 eV.", "A label such as O1 counts that element's sites, in the structure's order.", "The formation energy is relative to fcc Pd (ferromagnetic in r²SCAN, unlike the real metal; the moments lower that metal by about 10 meV per Pd atom), trigonal Te and O₂ molecules.", "Our list of phases has no other structure of this formula, so none was compared."], "caution": "Some of these results are doubtful; see the notes after them.", "values": {"formation_energy_eV_per_atom": -0.689, "energy_above_hull_meV_per_atom": 8, "cohesive_energy_eV_per_atom": 3.75, "band_gap_eV": 0.0, "states_at_fermi_level_per_eV_per_atom": 0.16, "unenhanced_sommerfeld_coefficient_mJ_per_K2_per_mol_of_atoms": 0.37, "density_g_per_cm3": 7.02, "volume_Å3_per_atom": 11.47, "magnetic_order": "none", "formation_energy_with_spin_orbit_eV_per_atom": -0.685, "band_gap_with_spin_orbit_eV": 0.0, "states_at_fermi_level_with_spin_orbit_per_eV_per_atom": 0.15, "dimensions_of_bonding": 3, "is_polar": false, "nearest_neighbours_Å": {"Te–O": 1.99, "Pd–O": 2.03}, "neighbours": {"Pd": "6 O (2 at 2.03, 2 at 2.05 and 2 at 2.06 Å) [PdO₆ octahedron, angles 76 to 103°]", "Te": "6 O at 1.99 Å [TeO₆ octahedron, angles 79 to 101°]", "O1": "1 Te at 1.99 Å and 2 Pd at 2.06 Å", "O2": "1 Te at 1.99 Å and 2 Pd at 2.03 and 2.05 Å"}, "shortest_distances_of_other_pairs_Å": {"Pd–Pd": 3.19}, "lowest_mixture_of_other_formulas": [{"formula": "Pd2O3", "space_group": "Cmmm", "share_of_atoms": 0.556, "formation_energy_eV_per_atom": -0.51, "structure_is_from": "OQMD"}, {"formula": "TeO3", "space_group": "R-3c", "share_of_atoms": 0.444, "formation_energy_eV_per_atom": -0.932, "structure_is_from": "the Materials Project"}], "energy_above_that_mixture_meV_per_atom": 8}, "structure": {"cell": {"a": 4.662, "c": 9.498}, "sites": [["Pd", "4e", 0, 0, 0.332], ["Te", "2a", 0, 0, 0], ["O", "4f", 0.3022, 0.3022, 0], ["O", "8j", 0.3085, 0.3085, 0.3375]], "relaxed_in": "r²SCAN", "before_relaxation": {"source": "a calculated one from the Alexandria database", "space_group": "P4_2/mnm", "cell": {"a": 4.725, "c": 9.634}, "sites": [["Pd", "4e", 0, 0, 0.3321], ["Te", "2a", 0, 0, 0], ["O", "4f", 0.3041, 0.3041, 0], ["O", "8j", 0.3084, 0.3084, 0.3366]]}}, "notes_on_the_results": {"notes": ["Through its 6 O, Pd shares edges with 1 Pd and 1 Te, and corners with 4 Pd (Pd–O–Pd 127°) and 4 Te. Through its 6 O, Te shares edges with 2 Pd, and corners with 8 Pd.", "The relaxed crystal is itself among the listed phases, one from Alexandria.", "No lower state came from starting with parallel or opposed spins.", "It has no gap, as the valence and conduction bands overlap, by at least 0.26 eV.", "With spin–orbit coupling it has no gap, as the valence and conduction bands overlap by at least 0.18 eV. Without it there is none, as they overlap by at least 0.26 eV. The two overlaps come from different k-points, so a change in them needn't all be the coupling's.", "Its bands, in r²SCAN, touch or overlap only slightly, and that functional can close a real gap."]}, "run_times": {"relaxation_and_ground_state": ["The learned potential PET-MAD, first guess at the structure, which DFT may not use (18 atoms): 13 s on 4 vCPUs (AMD EPYC).", "r²SCAN single point, 9 runs (18 atoms): from 11 s (128 k-points, light settings) to 35 s (128 k-points, spin-polarised, light settings) on 4 vCPUs (AMD EPYC), summing to 3.1 min.", "r²SCAN single point, 2 runs (36 atoms, 64 k-points, spin-polarised, light settings): 11 to 15 s each on 16 vCPUs (AMD EPYC).", "r²SCAN relaxation (18 atoms, 192 k-points, 5 steps): 13 s on 16 vCPUs (AMD EPYC).", "r²SCAN single point with band energies, 2 runs (18 atoms, 216 k-points): 11 s (bands at 121 k-points) and 17 s (bands at 367 k-points) on 16 vCPUs (AMD EPYC).", "r²SCAN single point with band energies, 2 runs (18 atoms, 216 k-points): 16 s (bands at 14 k-points) and 19 s (bands at 23 k-points) on 4 vCPUs (AMD EPYC).", "r²SCAN single point with density of states (18 atoms, 147 k-points, 1,176-point k-mesh for the density of states): 10 s on 16 vCPUs (AMD EPYC).", "r²SCAN+SOC single point with density of states (18 atoms, 147 k-points, 1,176-point k-mesh for the density of states): 34 s on 16 vCPUs (AMD EPYC).", "r²SCAN+SOC single point with band energies (18 atoms, 147 k-points, bands at 13 k-points): 16 s on 16 vCPUs (AMD EPYC).", "Together these used 50 vCPU-minutes."]}}